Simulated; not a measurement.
{"property": "core-level binding energies and their shifts (XPS)", "surface": "bare β-Si₃N₄(0001)", "series": ["Core levels after adsorption of the compounds MCp2 on bare β-Si₃N₄(0001), changing the central atom M", "Core levels after adsorption of MgCp2 on β-Si₃N₄(0001), changing how the surface is ended"], "slab": "The slab was cut from the bulk crystal, with five atomic planes. Its lowest layers are held at the bulk's places, and their cut bonds are capped with H. Its top was annealed with the learned potential PET-MAD-S 1.6, and r²SCAN+rVV10 then chose among several forms. Here its cell has 45 Si, 60 N, 28 H, Mg and 10 C in all, on 1.50 nm², which makes 0.67 of the added species per nm². This is the cleaved face, whose threefold Si and twofold N atoms have states in the gap. The crystal's own narrow channels run straight through the slab, to its held back. The clean face is metastable, as a rearranged form of a slab of 123 atoms lies about 1.5 eV lower in r²SCAN+rVV10.", "definition": "A binding energy is the energy that takes one electron out of that atom's core shell, with the other electrons relaxed and the nuclei held, as in the main line of an X-ray photoelectron spectrum (XPS). It counts from the clean face's vacuum level, with the substrate's own lines held where they are on the clean face, as spectra are aligned in practice. A measured spectrum counts from the sample's Fermi level, and so lies several eV lower, so it's the distances between the lines here, the substrate's included, that compare with one. A shift is this line less the other, so that a positive one is a higher binding energy. Its initial-state part is the change in the depth of the shell's Kohn–Sham level without a hole, and its final-state part is the rest, which is negative where the hole is better screened. Satellites, multiplets and vibrations are left out.", "method": "Plane-wave PAW DFT in VASP 6.6.1, in r²SCAN, HSE06 and PBEsol, all on that one structure, with a cutoff of 450 eV, real-space projectors, Gaussian smearing of 0.05 eV, the Γ point, and the Coulomb kernel cut off across the vacuum. The PAW files are Si_GW, N_GW, H, Mg_GW and C. Each energy is the difference of two self-consistent total energies, with and without the hole (ΔSCF). The hole is spherical and has no spin, and the rest of the core is frozen. The runs have no spin. The electron leaves the slab. Our own classical correction turns the thin slab, with a hole in every cell, into a thick solid with one hole. It treats the hole as a charge in a layered dielectric (after Komsa and Pasquarello, Phys. Rev. Lett. 110, 095505, 2013), whose permittivity is the slab's own answer to a field in r²SCAN. With a hole the bands' fillings are held, with few or no empty bands, so VASP's warnings of too few bands and of their order are expected. The energy is minimised until a step gains under 3 meV, or for at most 16 steps (twice, if those still gain over 30), in PBEsol from the ground state's orbitals, and then in each other functional from the last one's. That aims at the state which grows out of the ground state, though where the hole pulls an empty level down, electrons can drift into it. Charges are Bader's, from critic2, and count the hole's own. They're only a rough guide to a shift, since a hole makes its atom's basin swell, and the border between two atoms of one element moves easily. So a species' gain of Bader electrons overstates what the hole draws from the slab, most of all where its atom is bonded to the surface. A bond here is a distance within about 0.4 Å of the sum of two covalent radii.", "scale": "The calculation gives only differences, so each functional is made to match one measured line of each element, which no shift depends on: Mg 2p3/2 at 49.5 eV from the Fermi level in magnesium (as given by the X-Ray Data Booklet), with HSE06 made to match r²SCAN on MgCp2 gas instead; C 1s at 290.84 eV in CH4 gas (as given by Wang and Chong, 2025); N 1s at 405.52 eV in NH3 gas (as given by Jana and Herbert, 2023); Si 2p3/2 at 107.1 eV in SiH4 gas (our estimate from the 107.3 eV that Ozaki et al., 2016 give for Si 2p, which we take for the doublet's centre). ", "known_errors": "Our lab check was on OH, water and small molecules on oxides, half of them on TiO₂. r²SCAN missed 14 measured shifts between two lines of one element in one sample by 0.30 eV on average, or 11% of their mean size (HSE06 by 0.31 eV and PBEsol by 0.29 eV), and by 1.1 at most, and had the right sign in 14 of the 14 of 0.2 eV or more. It missed 4 distances between lines of unlike elements by 0.34 eV on average, or 0.16% (HSE06 by 0.26 eV and PBEsol by 0.53 eV), and by 0.5 at most. That met our own marks. It had no case like this one, with such a species on this sort of substrate, so these values' errors may be larger. The scale of Mg is set in a metallic crystal, and carries over to other materials less well. On such scales r²SCAN's binding energies of gases were off from measurements by -0.1 to +0.1 eV for Sn, -1.2 to -0.3 eV for Ti, -1.1 to -0.3 eV for Cr, +0.3 to +0.4 eV for Fe and +0.2 to +0.9 eV for Co (at most 0.3%), and no other element was tested. A distance between such a line and another element's has that error too, and shifts between like compounds should be surer. On the molecules by which we chose the PAW files, r²SCAN's shifts differed on average from those of all-electron PySCF, whose whole core relaxes, by 0.29 eV for Mg (12%; 4 molecules; 0.07 eV in the final-state part alone), 0.05 eV for C (1%; 10 molecules; 0.03 eV in the final-state part alone), 0.04 eV for N (1%; 8 molecules; 0.02 eV in the final-state part alone) and 0.18 eV for Si (7%; 6 molecules; 0.11 eV in the final-state part alone). In tests on a few insulators and semiconductors, a line moved by 0.03 eV on average and 0.16 at most with the holes twice as far apart, at the same coverage (21 holes, in PBEsol); by 0.03 eV on average and 0.10 at most with a thicker slab (9 holes, in PBEsol); by 0.01 eV on average and 0.08 at most with a finer k-mesh (15 holes, in PBEsol); by 0.03 eV on average and 0.13 at most with a cutoff of 600 eV and exact projectors (9 holes, in r²SCAN). Between our thin slabs of one compound, the distance of the substrate's own lines from each other varies by up to about 0.4 eV (0.7 in SrTiO₃). No shift of a surface species from a free molecule was checked against measurements, and such a one also has the error of the face's vacuum level. The lines are for this coverage, and include the field of the species in the other cells. In three PBEsol tests outside metals, a quarter of the coverage moved a line by 0.14 to 0.37 eV, or 14 to 27% of the species' change to the vacuum level. A line also depends on its structure: bonds 0.02 Å shorter moved one molecule's Hf 4f by 0.22 eV.", "doubts_on_the_structure": ["It counts as whole, but has 7 Mg–C bonds stretched by over 18%, and so has gone part of the way to a reaction."], "substrate": {"about": "Its own lines are of a hole on one atom near the clean slab's middle, which is only 3 Å under its outermost atoms, moved by their initial-state shifts to the mean of that element's atoms there.", "binding_energy_eV": {"Si 2p3/2": {"r²SCAN": 106.81, "HSE06": 106.81, "PBEsol": 106.73}, "N 1s": {"r²SCAN": 402.64, "HSE06": 402.66, "PBEsol": 402.81}}, "standard_deviation_of_those_atoms'_levels_in_r²SCAN_eV": {"Si": 0.15, "N": 0.25}, "electronic_permittivity_in_the_slab's_middle_in_r²SCAN": 4.3, "change_of_the_vacuum_level_from_the_clean_face's_in_r²SCAN_eV": -0.93}, "lines": [{"line": "Mg 2p3/2", "atom": "Mg1", "which_is": "Mg in MgCp2, bonded to C, and to 3 N of the surface", "atoms_like_it_with_itself": 1, "bond_lengths_ang": {"C": [2.5], "surface N": [2.14, 2.27, 2.5]}, "height_over_the_clean_face's_outermost_heavy_atom_ang": 0.7, "binding_energy_eV": {"r²SCAN": 57.44, "HSE06": 57.57, "PBEsol": 57.14}, "shifts": [{"from": "free MgCp2's Mg bonded to 10 C", "eV": {"r²SCAN": 0.78, "HSE06": 0.9, "PBEsol": 0.64}, "initial-state_part_in_r²SCAN_eV": 2.13, "final-state_part_in_r²SCAN_eV": -1.35}], "in_r²SCAN": {"bader_charge_without_and_with_the_hole_e": [1.69, 1.99], "species'_gain_of_bader_electrons_with_the_hole": 0.36, "correction_for_the_hole's_images_already_included_eV": 2.07}}, {"line": "C 1s", "atom": "C2", "which_is": "C in MgCp2, bonded to H and 2 C, and to Si of the surface", "atoms_like_it_with_itself": 1, "bond_lengths_ang": {"H": [1.1], "C": [1.48, 1.48], "surface Si": [1.93]}, "height_over_the_clean_face's_outermost_heavy_atom_ang": 1.5, "binding_energy_eV": {"r²SCAN": 289.89, "HSE06": 289.94, "PBEsol": 290.03}, "shifts": [{"from": "free MgCp2's C bonded to H, 2 C and Mg", "eV": {"r²SCAN": -0.08, "HSE06": -0.07, "PBEsol": -0.05}, "initial-state_part_in_r²SCAN_eV": 1.09, "final-state_part_in_r²SCAN_eV": -1.17}], "in_r²SCAN": {"bader_charge_without_and_with_the_hole_e": [-0.59, -1.41], "species'_gain_of_bader_electrons_with_the_hole": 0.23, "correction_for_the_hole's_images_already_included_eV": 2.18}}, {"line": "C 1s", "atom": "C3", "which_is": "C in MgCp2, bonded to H, 2 C and Mg", "atoms_like_it_with_itself": 1, "bond_lengths_ang": {"H": [1.08], "C": [1.36, 1.48], "Mg": [2.5]}, "height_over_the_clean_face's_outermost_heavy_atom_ang": 2.3, "doubt": "Its energy was slow to settle, probably as electrons drifted into a level that the hole pulls down. So every functional's value may include some or all of that transfer, and a measured line may be split, or lie higher. ", "binding_energy_eV": {"r²SCAN": 290.17, "HSE06": 290.3, "PBEsol": 290.26}, "shifts": [{"from": "free MgCp2's C bonded to H, 2 C and Mg", "eV": {"r²SCAN": 0.2, "HSE06": 0.28, "PBEsol": 0.17}, "initial-state_part_in_r²SCAN_eV": 1.59, "final-state_part_in_r²SCAN_eV": -1.39}], "in_r²SCAN": {"bader_charge_without_and_with_the_hole_e": [-0.13, -1.3], "species'_gain_of_bader_electrons_with_the_hole": 0.2, "correction_for_the_hole's_images_already_included_eV": 2.22}}, {"line": "C 1s", "atom": "C4", "which_is": "C in MgCp2, bonded to H and 2 C", "atoms_like_it_with_itself": 2, "bond_lengths_ang": {"H": [1.08], "C": [1.36, 1.45]}, "height_over_the_clean_face's_outermost_heavy_atom_ang": 3.0, "binding_energy_eV": {"r²SCAN": 290.12, "HSE06": 290.19, "PBEsol": 290.17}, "shifts": [{"from": "free MgCp2's C bonded to H, 2 C and Mg", "eV": {"r²SCAN": 0.15, "HSE06": 0.18, "PBEsol": 0.09}, "initial-state_part_in_r²SCAN_eV": 1.23, "final-state_part_in_r²SCAN_eV": -1.08}], "in_r²SCAN": {"bader_charge_without_and_with_the_hole_e": [-0.13, -1.22], "species'_gain_of_bader_electrons_with_the_hole": 0.21, "range_of_the_like_atoms'_initial-state_shifts_from_this_one_eV": [0.0, 0.17], "correction_for_the_hole's_images_already_included_eV": 2.25}}, {"line": "C 1s", "atom": "C5", "which_is": "C in MgCp2, bonded to H and 2 C", "atoms_like_it_with_itself": 1, "bond_lengths_ang": {"H": [1.08], "C": [1.36, 1.45]}, "height_over_the_clean_face's_outermost_heavy_atom_ang": 3.1, "doubt": "Its energy was slow to settle, probably as electrons drifted into a level that the hole pulls down. So every functional's value may include some or all of that transfer, and a measured line may be split, or lie higher. ", "binding_energy_eV": {"r²SCAN": 290.53, "HSE06": 290.69, "PBEsol": 290.56}, "shifts": [{"from": "free MgCp2's C bonded to H, 2 C and Mg", "eV": {"r²SCAN": 0.56, "HSE06": 0.68, "PBEsol": 0.48}, "initial-state_part_in_r²SCAN_eV": 1.8, "final-state_part_in_r²SCAN_eV": -1.24}], "in_r²SCAN": {"bader_charge_without_and_with_the_hole_e": [-0.21, -1.27], "species'_gain_of_bader_electrons_with_the_hole": 0.27, "correction_for_the_hole's_images_already_included_eV": 2.23}}, {"line": "C 1s", "atom": "C6", "which_is": "C in MgCp2, bonded to H and 2 C, and to Si of the surface", "atoms_like_it_with_itself": 1, "bond_lengths_ang": {"H": [1.11], "C": [1.48, 1.48], "surface Si": [1.91]}, "height_over_the_clean_face's_outermost_heavy_atom_ang": 1.6, "binding_energy_eV": {"r²SCAN": 290.18, "HSE06": 290.23, "PBEsol": 290.3}, "shifts": [{"from": "free MgCp2's C bonded to H, 2 C and Mg", "eV": {"r²SCAN": 0.21, "HSE06": 0.22, "PBEsol": 0.22}, "initial-state_part_in_r²SCAN_eV": 1.32, "final-state_part_in_r²SCAN_eV": -1.11}], "in_r²SCAN": {"bader_charge_without_and_with_the_hole_e": [-0.67, -1.42], "species'_gain_of_bader_electrons_with_the_hole": 0.23, "correction_for_the_hole's_images_already_included_eV": 2.17}}, {"line": "C 1s", "atom": "C7", "which_is": "C in MgCp2, bonded to H and 2 C", "atoms_like_it_with_itself": 4, "bond_lengths_ang": {"H": [1.08], "C": [1.36, 1.48]}, "height_over_the_clean_face's_outermost_heavy_atom_ang": 2.4, "binding_energy_eV": {"r²SCAN": 289.66, "HSE06": 289.75, "PBEsol": 289.75}, "shifts": [{"from": "free MgCp2's C bonded to H, 2 C and Mg", "eV": {"r²SCAN": -0.31, "HSE06": -0.26, "PBEsol": -0.33}, "initial-state_part_in_r²SCAN_eV": 1.07, "final-state_part_in_r²SCAN_eV": -1.38}], "in_r²SCAN": {"bader_charge_without_and_with_the_hole_e": [-0.14, -1.19], "species'_gain_of_bader_electrons_with_the_hole": 0.19, "range_of_the_like_atoms'_initial-state_shifts_from_this_one_eV": [-0.12, 0.31], "correction_for_the_hole's_images_already_included_eV": 2.26}}, {"line": "N 1s", "atom": "N8", "which_is": "surface N bonded to 3 Si, and to Mg of the species", "atoms_like_it_with_itself": 1, "bond_lengths_ang": {"Si": [1.75, 1.76, 1.77], "species Mg": [2.27]}, "height_over_the_clean_face's_outermost_heavy_atom_ang": -1.6, "binding_energy_eV": {"r²SCAN": 402.87, "HSE06": 402.9, "PBEsol": 403.05}, "shifts": [{"from": "the substrate's own line", "eV": {"r²SCAN": 0.23, "HSE06": 0.25, "PBEsol": 0.24}, "initial-state_part_in_r²SCAN_eV": 0.29, "final-state_part_in_r²SCAN_eV": -0.06}], "in_r²SCAN": {"bader_charge_without_and_with_the_hole_e": [-2.32, -1.75], "correction_for_the_hole's_images_already_included_eV": 1.89}}, {"line": "Si 2p3/2", "atom": "Si9", "which_is": "surface Si bonded to 3 N, and to C of the species", "atoms_like_it_with_itself": 2, "bond_lengths_ang": {"N": [1.62, 1.79, 1.84], "species C": [1.93]}, "height_over_the_clean_face's_outermost_heavy_atom_ang": -0.2, "binding_energy_eV": {"r²SCAN": 106.23, "HSE06": 106.24, "PBEsol": 106.21}, "shifts": [{"from": "the substrate's own line", "eV": {"r²SCAN": -0.58, "HSE06": -0.57, "PBEsol": -0.51}, "initial-state_part_in_r²SCAN_eV": -0.42, "final-state_part_in_r²SCAN_eV": -0.16}], "in_r²SCAN": {"bader_charge_without_and_with_the_hole_e": [2.96, 2.58], "range_of_the_like_atoms'_initial-state_shifts_from_this_one_eV": [0.0, 0.06], "correction_for_the_hole's_images_already_included_eV": 2.0}}, {"line": "N 1s", "atom": "N10", "which_is": "surface N bonded to 2 Si, and to Mg of the species", "atoms_like_it_with_itself": 2, "bond_lengths_ang": {"Si": [1.63, 1.72], "species Mg": [2.14]}, "height_over_the_clean_face's_outermost_heavy_atom_ang": -0.2, "binding_energy_eV": {"r²SCAN": 402.46, "HSE06": 402.51, "PBEsol": 402.64}, "shifts": [{"from": "the substrate's own line", "eV": {"r²SCAN": -0.18, "HSE06": -0.15, "PBEsol": -0.17}, "initial-state_part_in_r²SCAN_eV": 0.05, "final-state_part_in_r²SCAN_eV": -0.23}], "in_r²SCAN": {"bader_charge_without_and_with_the_hole_e": [-2.22, -1.68], "correction_for_the_hole's_images_already_included_eV": 1.95}}], "agreement_of_the_functionals": {"shifts_whose_sign_they_agree_on": 8, "shifts_whose_sign_they_disagree_on": 0, "other_shifts_within_0.1_eV_of_zero_in_one_or_more": 2, "their_mean_span": "0.09 eV, or 27% of the shifts' mean size"}, "clean_face's_top_atoms'_binding_energies_in_r²SCAN_eV": ["N bonded to 3 Si, 0.0 Å deep: 404.16", "Si bonded to 3 N, 0.5 Å deep: 107.24", "N bonded to 2 Si, 0.2 Å deep: 401.74", "Si bonded to 4 N, 1.6 Å deep: 106.64", "N bonded to 3 Si, 1.7 Å deep: 402.12", "N bonded to 3 Si, 1.7 Å deep: 402.98"], "structure": {"about": "In Å, with z along the outward normal. The atoms with lines are numbered, and the rest of the species and the slab's nearest atoms follow.", "cell_ang": [[13.158, 0.0, 0.0], [-6.579, 11.395, 0.0], [0.0, 0.0, 22.0]], "atoms": ["Mg1 0.00 0.00 0.00", "C2 2.34 2.37 0.85", "C3 -0.86 -1.70 1.61", "C4 1.31 -1.77 2.39", "C5 0.02 -1.11 2.48", "C6 -0.16 -2.83 0.94", "C7 3.48 2.42 1.79", "N8 -0.18 0.34 -2.24", "Si9 3.22 1.95 -0.82", "N10 1.69 -0.96 -0.88", "C 1.21 -2.78 1.49", "H -0.24 -0.32 3.17", "H 2.19 -1.48 2.94", "H 1.99 -3.46 1.18", "H -0.63 -3.76 1.30", "H -1.92 -1.52 1.57", "C 1.28 1.68 1.63", "C 1.78 1.38 2.86", "C 3.15 1.79 2.95", "H 2.01 3.37 0.53", "H 0.22 1.79 1.40", "H 1.24 0.94 3.69", "H 3.79 1.65 3.80", "H 4.43 2.85 1.52", "N 4.29 3.17 -0.93", "Si 3.31 -1.00 -1.10", "Si 0.84 -1.10 -2.36", "Si -1.92 0.17 -2.32", "Si 0.53 1.95 -2.31", "N 2.24 1.76 -2.30", "N 4.16 0.39 -0.64", "Si -0.51 -3.43 -0.84", "N -0.10 2.65 -0.89", "N -2.26 -0.64 -0.86", "N 0.16 -4.91 -0.90", "N -2.34 -3.48 -0.70", "N -2.58 1.78 -2.37", "N -0.20 -2.47 -2.32", "N 3.94 -2.01 -2.33", "N -2.40 -0.64 -3.80", "N 1.79 -1.08 -3.81", "N 0.06 2.75 -3.81", "Si 4.72 3.94 -2.31", "Si 3.17 1.77 -3.78", "Si -3.10 -2.02 -1.13", "N -0.18 0.34 -5.27", "Si 5.81 0.35 -1.13", "N 4.18 -4.43 -0.86"]}, "run_times": ["the ground state of a slab in VASP, in PBEsol and then r²SCAN and then HSE06, with its answer to a field (144 atoms): 2,204 s on 16 vCPUs (AMD EPYC).", "a core hole of a slab in VASP, in PBEsol and then r²SCAN and then HSE06, 10 runs (144 atoms): 585 to 1,193 s each on 16 vCPUs (AMD EPYC, Intel Xeon)."]}